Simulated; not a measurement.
{"film": "amorphous SiOₓ with x = 1.5", "guest": "Ir", "charge": "+1", "method": "Plane-wave PAW DFT in our DFT code, at Γ, in fixed periodic cells with one added atom of the guest. Many starts were proposed by a learned potential, and r²SCAN found every structure here, with a cutoff of 330 eV, coarse grids and a held total spin. Energies are single points at those structures, with a free spin and the program's search for lower electronic states, in r²SCAN, r²SCAN+rVV10 and PBEsol at 570 eV, and in HSE06 and DD-PBE0 at 510 eV. (The cutoffs are smooth, and the program's warnings quote their upper ends, 10% higher.) Another method may prefer another site, spin or path than r²SCAN's. DD-PBE0 is PBE0 with 1/ε∞ of exact exchange, here 0.39. A full shell with a wide gap was tested for a magnetic state only in r²SCAN. There is no spin–orbit coupling, and no thermal or zero-point term. A cell's highest filled and lowest empty Kohn–Sham levels are given where they lie at the guest, shifted for its images, which can put them outside the gap.", "cells": "The film is modelled by 5 periodic cells, with no surface, which were chosen from 12 for a low energy and a wide gap. Each was built from chosen groups, with no dangling bond, by Wooten, Winer and Weaire's bond switching on our own rough springs, at a chosen 2.2 g/cm³, so its chemistry is assumed, and a deposited film has more defects. The learned potential PET-MAD-S 1.6 then relaxed each, with or without a brief anneal, and kept whichever of 60 or more local disturbances lowered it, and r²SCAN+rVV10 relaxed it to zero stress. This record uses 2 of them.", "check_against_measurements": "This film and charge haven't been checked. In the method's main check, which it missed, singly charged ions' barriers in SiO₂ and As₂Se₃ were about a quarter too low. Six looser comparisons were from 56% too low to 31% too high, and four disputed or doubtful measurements were missed by factors of 2 to 9.", "known_errors": "Cells' barriers scatter by a median 21% of their mean. A missed chain leaves a barrier too high, and a missed site too low. Searched twice as hard from another seed, 11 barriers under 2.8 eV moved by a mean of 7% (37% at worst). Higher ones are usually too high: 11 moved by a mean of 12% (39% at worst), mostly downwards. The RPA, at r²SCAN's structures, differed from 113 full shells' barriers by a mean of 4%, and VASP's r²SCAN from 14 barriers by 1%. In cells four times as large, 9 barriers at charge +1 moved by a mean of 1.4%, and 3 other saddles weren't found again. Real films have rarer and deeper traps, and other defects, than a few small cells do.", "film_alone": {"atoms_in_a_cell": {"Si": 44, "O": 66}, "density_g_per_cm3": 2.22, "r²SCAN_permittivity_at_Γ_as_a_median_of_three_cells": {"static": 4.45, "optical": 2.58}, "gap_at_Γ_eV": {"r²SCAN": 3.25, "r²SCAN+rVV10": 3.2, "PBEsol": 2.83, "HSE06": 4.02, "DD-PBE0": 5.84}}, "definitions": "A cell's barrier is the highest top on the lowest chain of hops found that takes the guest from its lowest site to a site at least 10 Å away, and counts from the lowest site. The search, in r²SCAN, pulled the guest from the low sites in many directions, ran elastic bands between some of them, converged the saddles that mattered, and relaxed to both sides of each. The other methods were run only at the first site and r²SCAN's one or two highest tops, so they can miss their own highest. It's that atom's own barrier, with no field and no other defect. The charge is the whole cell's, and the barrier has no correction for its images. The film's strain energy is that of its atoms as they stand, with the guest taken away, over the untouched film. Its lasting change compares the last site with the first, each emptied and relaxed. Two of the film's atoms count as bonded up to 0.33 Å over their covalent radii's sum, unless both are Si, Ge, B or P and they share two or more N, O or C neighbours. A bond is listed as broken or made only if their distance also changes by over 0.5 Å, and a metal's contacts with metals, Si or Ge aren't listed.", "this_charge's_mean_energy_over_the_stablest_at_mid-gap_eV": {"r²SCAN": 0.67, "HSE06": 0.47}, "mean_barrier_eV": {"r²SCAN": 4.58, "r²SCAN+rVV10": 4.57, "PBEsol": 4.66, "HSE06": 4.75, "DD-PBE0": 4.9}, "methods_spread_percent_of_r²SCAN's": 7, "methods_agree_on_the_cells'_order": true, "rates": {"about": "log₁₀ of the rate a second of such a move, from each method's mean barrier, with an assumed prefactor of 10¹³ a second, no field, and the film and the charge unchanged. An error of 0.2 eV is 1.5 powers of ten at 400 °C.", "100 °C": {"r²SCAN": -48.9, "r²SCAN+rVV10": -48.7, "PBEsol": -49.9, "HSE06": -51.2, "DD-PBE0": -53.2, "r²SCAN's_slowest_and_fastest_cells": [-53.6, -44.1]}, "400 °C": {"r²SCAN": -21.3, "r²SCAN+rVV10": -21.2, "PBEsol": -21.9, "HSE06": -22.6, "DD-PBE0": -23.7, "r²SCAN's_slowest_and_fastest_cells": [-23.9, -18.6]}}, "by_cell": {"cell 1": {"search": "10 paths that a learned potential proposed, 429 pulls (151 of them drawing together atoms of the film that had lost a bond) and 9 bands met 189 sites and 50 converged saddles, in 19,912 force calls, of which the last 7,499 gained little or nothing.", "barrier_eV": {"r²SCAN": 4.93, "r²SCAN+rVV10": 4.93, "PBEsol": 5.24, "HSE06": 5.23, "DD-PBE0": 5.39}, "r²SCAN": {"lowest_site": {"film's_bonds_changed": {"broken": {"Si–Si": 5, "Si–O": 2}, "made": {"Si–O": 4}}, "neighbours_Å": "Si 2.23, Si 2.26, Si 2.26, Si 2.42, Si 2.43, Si 2.46", "cell's_moment_μB": 0, "highest_filled_level": {"over_the_film's_valence_edge_eV": -0.7, "share_on_the_guest": 0.22}, "lowest_empty_level": {"over_the_film's_valence_edge_eV": 1.99, "share_on_the_guest": 0.09}, "film's_strain_energy_eV": 9.84, "atoms_within_3.6_Å_of_the_guest_xyz": "Si 0.36 1.62 1.48; Si 1.45 -0.99 1.43; Si -1.73 -0.46 -1.38; Si -0.24 2.06 -1.25; Si -1.70 -1.26 1.20; Si 1.66 -1.04 -1.49; O -2.92 -1.10 -0.17; O -1.07 3.19 -0.28; O -0.47 1.80 2.83; O 1.62 2.61 1.51; O 0.98 -1.77 -2.79; O -1.68 -1.19 -2.80; O 1.09 2.79 -1.80; O 2.11 -0.30 2.77; O -1.21 2.00 -2.63; O 2.64 -2.24 -0.79; O 2.82 -0.11 -2.18"}, "highest_top": {"distance_from_the_lowest_site_Å": 2.9, "film's_bonds_changed_since_then": {"broken": {"Si–O": 4, "Si–Si": 1}, "made": {"Si–Si": 4, "Si–O": 2}}, "neighbours_Å": "O 2.06, O 2.13, Si 2.19, Si 2.89", "cell's_moment_μB": 0.0, "guest's_Hirshfeld_moment_μB": 0.3, "lowest_empty_level": {"over_the_film's_valence_edge_eV": 0.77, "share_on_the_guest": 0.33}, "film's_strain_energy_eV": 4.09, "atoms_within_3.6_Å_of_the_guest_xyz": "O -1.34 0.01 -1.57; O 2.00 0.44 0.61; Si -0.50 -2.11 0.33; Si -0.51 -1.30 -2.26; O -1.18 2.26 1.16; Si -2.61 -0.77 0.96; O -0.50 -2.66 -1.26; Si 2.96 -0.29 -0.63; Si -1.90 1.13 2.12; Si -2.96 0.17 -1.13; Si 2.07 1.97 1.41; O 2.42 0.28 -2.06; O 0.19 -3.13 1.40; O -0.80 0.75 3.26; Si 1.39 -0.34 -3.21; O 2.89 -1.93 -0.64; Si 0.09 3.23 1.49"}, "hops": [{"top_eV": 4.93, "neighbours_at_the_top_Å": "O 2.06, O 2.13, Si 2.19, Si 2.89", "next_site_eV": 1.43, "neighbours_there_Å": "Si 2.13, Si 2.31, O 2.33, Si 2.39, Si 2.93", "guest_moves_Å": 2.8, "film's_largest_move_Å": 2.0, "lesser_sites_passed": 8}, {"top_eV": 3.36, "neighbours_at_the_top_Å": "Si 2.17, Si 2.20, O 2.25, O 2.58", "next_site_eV": 1.74, "neighbours_there_Å": "Si 2.12, Si 2.29, O 2.29, Si 2.46, Si 2.50", "guest_moves_Å": 2.7, "film's_largest_move_Å": 1.1}, {"top_eV": 3.9, "top_is": "the highest point of a pull or a band, as no saddle converged", "neighbours_at_the_top_Å": "Si 2.23, Si 2.30, O 2.34, Si 2.36, Si 2.70", "next_site_eV": 1.19, "neighbours_there_Å": "Si 2.19, Si 2.21, Si 2.24, O 2.35, O 2.50", "guest_moves_Å": 2.5, "film's_largest_move_Å": 1.3, "lesser_sites_passed": 5}, {"top_eV": 4.4, "neighbours_at_the_top_Å": "Si 2.20, Si 2.21, Si 2.23, O 2.41, O 2.62", "next_site_eV": 0.84, "neighbours_there_Å": "Si 2.18, Si 2.22, Si 2.22, O 2.56, O 2.59", "guest_moves_Å": 0.3, "film's_largest_move_Å": 2.1}, {"top_eV": 4.82, "neighbours_at_the_top_Å": "O 2.08, O 2.21, Si 2.36, Si 2.40, Si 2.78, Si 2.81", "next_site_eV": 1.36, "neighbours_there_Å": "Si 2.26, O 2.29, Si 2.30, O 2.31, Si 2.42", "guest_moves_Å": 4.1, "film's_largest_move_Å": 2.1, "lesser_sites_passed": 6}, {"top_eV": 4.85, "neighbours_at_the_top_Å": "O 2.08, Si 2.19, O 2.22, Si 2.27", "next_site_eV": 1.25, "neighbours_there_Å": "Si 2.19, O 2.30, Si 2.30, Si 2.32, Si 2.89", "guest_moves_Å": 4.3, "film's_largest_move_Å": 1.6, "lesser_sites_passed": 5}], "film's_bonds_changed_at_the_end": {"broken": {"Si–Si": 2, "Si–O": 4}, "made": {"Si–Si": 5, "Si–O": 3}}, "lasting_change_in_the_film_eV": 0.96}}, "cell 2": {"search": "8 paths that a learned potential proposed, 403 pulls (158 of them drawing together atoms of the film that had lost a bond) and 16 bands met 159 sites and 41 converged saddles, in 20,548 force calls, of which the last 7,073 gained little or nothing.", "barrier_eV": {"r²SCAN": 4.22, "r²SCAN+rVV10": 4.21, "PBEsol": 4.09, "HSE06": 4.27, "DD-PBE0": 4.42}, "r²SCAN": {"lowest_site": {"film's_bonds_changed": {"broken": {"Si–Si": 1}}, "neighbours_Å": "Si 2.20, Si 2.22, Si 2.24, Si 2.40, Si 2.60", "cell's_moment_μB": 0, "lowest_empty_level": {"over_the_film's_valence_edge_eV": 1.08, "share_on_the_guest": 0.21}, "film's_strain_energy_eV": 5.25, "atoms_within_3.6_Å_of_the_guest_xyz": "Si 1.64 -0.17 1.46; Si 1.41 -1.25 -1.17; Si -0.35 1.11 -1.92; Si -2.26 0.80 0.04; Si -1.02 0.51 2.34; O -2.41 1.10 1.67; O -3.19 -0.44 -0.49; O 0.89 -2.62 -1.80; O -0.12 2.70 -2.03; O -0.02 -2.89 1.79; O -1.80 -2.29 -1.76; O 2.06 -1.38 2.42; O -0.75 0.49 -3.36; O 2.92 -1.02 -1.59"}, "highest_top": {"distance_from_the_lowest_site_Å": 10.2, "film's_bonds_changed_since_then": {"broken": {"Si–Si": 1, "Si–O": 1}, "made": {"Si–Si": 1, "Si–O": 1}}, "neighbours_Å": "O 2.05, Si 2.20, Si 2.27, O 2.39, O 2.51", "cell's_moment_μB": 0, "lowest_empty_level": {"over_the_film's_valence_edge_eV": 0.75, "share_on_the_guest": 0.52}, "film's_strain_energy_eV": 3.94, "atoms_within_3.6_Å_of_the_guest_xyz": "O -1.11 -1.56 0.73; Si 1.20 -1.62 -0.88; Si -1.19 0.72 -1.79; O 0.08 2.34 0.50; O -1.40 0.69 1.97; O 2.13 1.60 -0.94; O 2.00 -1.97 0.49; Si -0.64 -2.79 -0.33; Si 0.83 2.61 -0.99; Si -2.09 -0.81 1.88; Si -1.31 2.24 1.41; O -0.22 2.07 -2.13; O 2.20 -1.63 -2.11; Si -3.10 1.57 -0.76; O 0.72 -1.89 2.94"}, "hops": [{"top_eV": 2.16, "neighbours_at_the_top_Å": "Si 2.18, Si 2.38, O 2.40, Si 2.64, Si 2.75, Si 2.81", "next_site_eV": 0.79, "neighbours_there_Å": "Si 2.23, Si 2.33, Si 2.35, Si 2.72, Si 3.04", "guest_moves_Å": 3.9, "film's_largest_move_Å": 1.1, "lesser_sites_passed": 3}, {"top_eV": 2.52, "neighbours_at_the_top_Å": "Si 2.13, Si 2.13, Si 2.85, Si 2.88", "next_site_eV": 1.06, "neighbours_there_Å": "Si 2.21, Si 2.25, Si 2.30", "guest_moves_Å": 1.6, "film's_largest_move_Å": 1.2}, {"top_eV": 3.56, "neighbours_at_the_top_Å": "O 2.15, Si 2.20, Si 2.27, O 2.53", "next_site_eV": 2.95, "neighbours_there_Å": "O 2.11, O 2.15, Si 2.20, Si 2.20", "guest_moves_Å": 1.7, "film's_largest_move_Å": 1.4, "lesser_sites_passed": 1}, {"top_eV": 4.02, "neighbours_at_the_top_Å": "O 2.15, Si 2.27, Si 2.28, O 2.40", "next_site_eV": 0.99, "neighbours_there_Å": "Si 2.14, Si 2.17, Si 2.33, O 2.34, Si 2.41", "guest_moves_Å": 4.6, "film's_largest_move_Å": 1.4, "lesser_sites_passed": 3}, {"top_eV": 3.13, "neighbours_at_the_top_Å": "Si 2.11, Si 2.22, Si 2.29, O 2.33, O 2.52", "next_site_eV": 1.97, "neighbours_there_Å": "Si 2.13, O 2.21, Si 2.28, Si 2.28, O 2.40", "guest_moves_Å": 3.5, "film's_largest_move_Å": 2.3, "lesser_sites_passed": 2}, {"top_eV": 4.22, "neighbours_at_the_top_Å": "O 2.05, Si 2.20, Si 2.27, O 2.39, O 2.51", "next_site_eV": 3.53, "neighbours_there_Å": "O 2.12, O 2.14, Si 2.20, Si 2.30", "guest_moves_Å": 0.9, "film's_largest_move_Å": 1.7, "lesser_sites_passed": 1}], "film's_bonds_changed_at_the_end": {"broken": {"Si–Si": 1, "Si–O": 1}, "made": {"Si–Si": 1, "Si–O": 1}}, "lasting_change_in_the_film_eV": 1.04}}}, "doubts": ["Some of these results are doubtful; see the notes after them."], "notes_on_the_results": {"doubts": ["At the highest top in cell 1, the state in r²SCAN, HSE06 and DD-PBE0 has opposite spins on different atoms, but the structure was found without spin.", "In cell 2 the guest leaves the film damaged, so a lower way probably exists, which may be a collective one."]}, "run_times": ["further relaxations at one charge, in r²SCAN at the searches' cutoff, in our DFT code, 2 runs (111 atoms): 77 to 105 s each on one H100.", "a stretch of the search for hops, in r²SCAN at the searches' cutoff, in our DFT code, 5 runs (111 atoms): 341 to 1,480 s each on one H100.", "searches for saddles and their ends with a learned potential, and not DFT, 4 runs (111 atoms): 223 to 368 s each on one shared H100.", "saddles from proposed paths, in r²SCAN at the searches' cutoff, in our DFT code, 2 runs (111 atoms): 202 to 208 s each on one H100.", "single points in r²SCAN, with the search for lower states, in our DFT code, 8 runs (110 to 111 atoms): 121 to 1,166 s each on 8 vCPUs (AMD EPYC 9755, Intel Xeon 6975P-C).", "single points in r²SCAN, then r²SCAN+rVV10, then PBEsol, with the search for lower states, in our DFT code, 5 runs (111 atoms): 159 to 738 s each on 8 vCPUs (AMD EPYC 9755).", "single points in HSE06, then DD-PBE0, with the search for lower states, in our DFT code, 5 runs (111 atoms): 27 to 54 s each on one H100.", "relaxations of the film with the guest taken out, in r²SCAN at the searches' cutoff, in our DFT code, 2 runs (110 atoms): 259 to 619 s each on 4 vCPUs (AMD EPYC 9755).", "bands that could complete a lower chain, in r²SCAN at the searches' cutoff, in our DFT code (111 atoms): 59 s on one H100."]}